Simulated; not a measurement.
{"formula": "Ti2Sn(PO4)3", "space_group": "R-3c", "property": "electric field gradients and quadrupole couplings", "method": {"name": "r²SCAN+U (U = 1.4 eV on Ti)", "program": "dft", "known_error": "In our tests on 74 crystals, none a known magnet or with a U, 83 quadrupole couplings lay typically 10% from the measured ones, but small ones can be far off, and in four salts with nearly degenerate d orbitals Fe's Mössbauer splittings were mostly 1.6 to 3 times too large."}, "notes": ["The gradients are for atoms at rest. Vzz is the tensor's principal value of largest size. A coupling is the size of eQVzz/h, for the isotope's tabulated quadrupole moment Q (Stone, IAEA, INDC(NDS)-0833, 2021). A site's number counts its element's sites in the structure's order.", "Spin–orbit coupling is left out, which can move the gradients at and beside Sn. In our tests it moved some heavy elements' by next to nothing, and Bi's in Bi₂Se₃ by over half.", "The gradients are those of the magnetic state, whose order, uneven filling of the orbitals or slight distortion can give a site a gradient or an asymmetry that the structure's symmetry forbids. Where it makes a site's atoms differ, the largest is given. An NQR line leaves out the hyperfine field of that order, which would split it.", "The remaining notes are on the crystal's structure and ground state.", "r²SCAN+U can choose the wrong magnetic order, or give one to a crystal that really has none.", "A U can give moments to a compound with one d electron that really has none, as it does the metal SrVO₃, and VO₂, whose ions really pair."], "caution": "Some of these results are doubtful; see the notes after them.", "values": {"sites": {"Ti": {"Vzz_1e21_V_per_m2": -5.19, "asymmetry": 0.0, "Vzz_axis": "along c", "isotope": "49Ti", "quadrupole_coupling_size_MHz": 31.0, "highest_NQR_line_MHz": 6.64}, "Sn": {"Vzz_1e21_V_per_m2": -9.17, "asymmetry": 0.0}, "P": {"Vzz_1e21_V_per_m2": -0.38, "asymmetry": 0.99}, "O1": {"Vzz_1e21_V_per_m2": 9.41, "asymmetry": 0.09, "isotope": "17O", "quadrupole_coupling_size_MHz": 5.83, "highest_NQR_line_MHz": 1.74}, "O2": {"Vzz_1e21_V_per_m2": 9.08, "asymmetry": 0.51, "isotope": "17O", "quadrupole_coupling_size_MHz": 5.62, "highest_NQR_line_MHz": 1.61}}}, "structure": {"cell": {"a": 8.596, "c": 22.45}, "sites": [["Ti", "12c", 0, 0, 0.149], ["Sn", "6b", 0, 0, 0], ["P", "18e", 0.2893, 0, 0.25], ["O", "36f", 0.0237, 0.2028, 0.1938], ["O", "36f", 0.0245, 0.19, 0.9112]], "relaxed_in": "r²SCAN+U (U = 1.4 eV on Ti)", "starting_structure": "a calculated one from the Materials Project"}, "ground_state": {"method": "r²SCAN+U", "program": "dft", "energy_above_hull_meV_per_atom": 24, "magnetic_order": "ferromagnetic", "kind_of_order_is_decided_in_this_method": false}, "notes_on_the_results": {"notes": ["Where the asymmetry is near 1, Vzz's sign and axis say little.", "The remaining notes are on the crystal's structure and ground state.", "The magnetic order is undecided, since the lowest states are too close to rank with confidence.", "The electrons with a U may settle in several states, and this is the lowest that a search found in this cell."]}, "run_times": {"this_property": ["r²SCAN+U single point with electric field gradients (36 atoms, 128 k-points, spin-polarised): 32 s on 16 vCPUs (AMD EPYC)."]}}